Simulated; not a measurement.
{"formula": "LaYPt4Sn2", "space_group": "P-6m2", "property": "Bader charges", "method": {"name": "r²SCAN, with Bader's analysis of the density", "program": "our DFT code", "known_error": "In our tests on over 100 crystals, our DFT code's and VASP's mean charges of an element differed by 0.01 e in the median, and by about 0.3 e at most, in perchlorates, where our DFT code's match a calculation with all the electrons."}, "notes": ["A Bader charge is not an oxidation state: in a salt it's usually smaller, and in an alloy it also counts how the atoms share the space.", "Our own script averages the atoms' charges, and gives any maximum of the density on a bond between two like atoms of a non-metal or metalloid to those atoms.", "Electrons between the atoms, as in an electride, count as an atom's unless the density has a maximum there.", "The values leave out spin–orbit coupling."], "structure": {"cell": {"a": 4.569, "c": 9.356}, "sites": [["La", "1a", 0, 0, 0], ["Y", "1d", "1/3", "2/3", 0.5], ["Pt", "2g", 0, 0, 0.344], ["Pt", "2h", "1/3", "2/3", 0.1762], ["Sn", "2i", "2/3", "1/3", 0.2595]], "relaxed_in": "r²SCAN", "starting_structure": "a calculated one from the Open Quantum Materials Database"}, "values": {"mean_charges_e": {"La": 1.66, "Y": 1.84, "Pt": -1.17, "Sn": 0.59}, "mean_basin_volumes_Å3": {"La": 20.4, "Y": 14.4, "Pt": 23.7, "Sn": 19.8}}, "ground_state": {"method": "r²SCAN", "program": "our DFT code", "energy_above_hull_meV_per_atom": 39, "magnetic_order": "none"}, "run_times": {"this_property": ["Our DFT code, r²SCAN single point with Bader charges (8 atoms, 726 k-points): 34 s on 4 vCPUs (AMD EPYC)."]}}